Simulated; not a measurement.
{"formula": "Li2Fe(SO4)2", "space_group": "P2_1/c", "property": "Bader charges", "method": {"name": "r²SCAN+U (U = 2.5 eV on Fe), with Bader's analysis of the density", "program": "our DFT code", "known_error": "In our tests on over 100 crystals, our DFT code's and VASP's mean charges of an element differed by 0.01 e in the median, and by about 0.3 e at most, in perchlorates, where our DFT code's match a calculation with all the electrons."}, "notes": ["A Bader charge is not an oxidation state: in a salt it's usually smaller, and in an alloy it also counts how the atoms share the space.", "Our own script averages the atoms' charges, and gives any maximum of the density on a bond between two like atoms of a non-metal or metalloid to those atoms.", "The remaining notes are on the crystal's structure and ground state.", "In our tests on oxides, the gap in r²SCAN with a U missed measured ones by 0.5 eV on average, and was about as often too wide as too narrow.", "r²SCAN+U can choose the wrong magnetic order, or give one to a crystal that really has none."], "values": {"mean_charges_e": {"Li": 0.91, "Fe": 1.59, "S": 4.11, "O": -1.45}, "mean_basin_volumes_Å3": {"Li": 3.1, "Fe": 9.9, "S": 3.4, "O": 15.8}}, "structure": {"cell": {"a": 5.003, "b": 8.111, "c": 8.898, "beta": 121.82}, "sites": [["Li", "4e", 0.0076, 0.1327, 0.6029], ["Fe", "2a", 0, 0, 0], ["S", "4e", 0.3335, 0.6998, 0.2977], ["O", "4e", 0.1799, 0.5841, 0.1495], ["O", "4e", 0.1947, 0.6318, 0.7403], ["O", "4e", 0.2827, 0.6523, 0.4411], ["O", "4e", 0.3249, 0.205, 0.1329]], "relaxed_in": "r²SCAN+U (U = 2.5 eV on Fe)", "starting_structure": "a calculated one from the Materials Project"}, "ground_state": {"method": "r²SCAN+U", "program": "our DFT code", "energy_above_hull_meV_per_atom": 2, "magnetic_order": "antiferromagnetic"}, "notes_on_the_results": {"notes": ["The basins leave out 3% of the cell, where the density is under 0.001 electrons per bohr³."]}, "run_times": {"this_property": ["Our DFT code, r²SCAN+U single point with Bader charges (26 atoms, 144 k-points, spin-polarised): 60 s on 16 vCPUs (AMD EPYC)."]}}